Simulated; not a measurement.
{"material": "amorphous Co₇₄Fe₁₅Hf₁₁", "nominal_atomic_percent": {"Co": 74.0, "Fe": 15.0, "Hf": 11.0}, "how_its_cells_were_made": "The learned potential PET-OMat-S 1.0 cooled 4 melts of about 100 atoms (starting temperature 2000 to 2300 K) at 15 to 52 K/ps, with its pressure corrected to DFT's, to 45% of their starting temperature, and then to 300 K in a few ps. VASP, in r²SCAN at one k-point, with collinear spin from a ferromagnetic start, then relaxed each glass's atoms and volume at 0 K. So fast a quench leaves more disorder than a real glass has, and the composition may really crystallise or unmix.", "cell": "Number 2 of 4. One cell's values scatter about the glass's.", "atoms_in_the_cell": {"Co": 74, "Fe": 15, "Hf": 11}, "structure": {"method": "A learned potential's quench, relaxed in r²SCAN by VASP.", "cubic_cell_side_angstrom": 10.667, "positions_angstrom": {"Co": [[0.58, 8.14, 7.56], [0.77, 0.35, 4.86], [4.22, 6.68, 8.38], [7.3, 9.61, 3.26], [9.64, 5.26, 10.44], [4.1, 2.62, 2.19], [7.93, 5.33, 6.22], [7.14, 7.2, 2.91], [7.71, 1.44, 4.31], [10.01, 5.09, 4.38], [9.01, 3.13, 0.68], [0.14, 7.43, 0.94], [9.68, 5.42, 2.06], [4.99, 8.75, 2.7], [5.25, 4.75, 3.37], [6.26, 3.61, 5.25], [3.44, 9.76, 4.4], [1.85, 4.91, 4.69], [2.01, 1.58, 0.58], [7.5, 9.91, 5.65], [5.88, 5.32, 7.52], [5.65, 10.54, 10.24], [3.23, 5.12, 2.17], [6.23, 0.49, 1.88], [5.27, 6.59, 1.69], [1.87, 8.87, 5.72], [10.25, 1.2, 0.19], [6.59, 8.87, 1.02], [7.55, 8.68, 9.59], [4.6, 0.79, 8.18], [6.77, 1.43, 6.51], [4.75, 2.88, 6.94], [9.29, 4.21, 8.14], [5.07, 10.1, 6.41], [10.04, 8.99, 5.49], [8.11, 6.24, 8.69], [7.39, 4.88, 1.54], [2.42, 1.38, 3.44], [5.74, 8.53, 4.77], [2.97, 3.73, 0.17], [4.49, 8.33, 0.14], [6.06, 6.6, 10.0], [9.75, 7.61, 9.51], [5.97, 6.24, 5.08], [0.48, 5.91, 8.62], [4.12, 5.14, 6.01], [1.22, 9.93, 0.6], [7.71, 5.05, 3.88], [9.23, 3.19, 3.18], [2.42, 3.68, 6.75], [3.78, 5.95, 10.6], [9.24, 0.7, 6.0], [7.15, 3.5, 7.57], [4.8, 8.98, 8.65], [5.22, 4.28, 0.88], [4.44, 1.88, 10.58], [6.36, 1.93, 8.98], [3.22, 10.46, 9.87], [6.64, 2.97, 2.83], [1.42, 5.58, 0.41], [9.54, 7.59, 3.16], [2.94, 2.38, 8.73], [2.67, 9.66, 7.77], [4.94, 3.97, 9.21], [1.29, 0.8, 9.05], [2.62, 4.99, 8.74], [0.32, 0.93, 2.44], [9.63, 6.7, 6.88], [2.77, 7.54, 1.55], [8.2, 7.54, 5.06], [0.35, 2.22, 6.96], [3.5, 3.32, 4.42], [1.07, 6.23, 2.85], [7.91, 0.42, 10.48]], "Fe": [[10.36, 9.81, 9.47], [0.23, 4.61, 6.55], [2.15, 6.42, 6.81], [3.98, 8.01, 6.42], [7.32, 4.35, 9.79], [6.67, 2.41, 0.53], [0.53, 7.0, 5.03], [6.92, 10.38, 8.1], [8.49, 1.25, 2.07], [0.41, 10.47, 7.18], [8.94, 9.06, 7.56], [9.39, 10.41, 3.81], [8.11, 6.93, 0.62], [0.52, 2.71, 4.69], [8.79, 3.12, 5.71]], "Hf": [[2.06, 7.89, 9.68], [3.47, 6.93, 4.03], [3.61, 10.52, 1.69], [6.62, 7.74, 7.2], [8.96, 1.61, 8.45], [0.64, 3.36, 9.56], [5.24, 1.03, 4.26], [9.22, 9.42, 1.26], [2.76, 1.13, 6.21], [1.12, 8.99, 3.07], [1.09, 3.58, 2.19]]}}, "density": {"method": "The volume that VASP's r²SCAN gave after the learned potential's quench.", "known_error": "Against 31 measured amorphous metals it was 3% high on average, and its root-mean-square error in a change was 9%.", "g_per_cm3": 9.8}}